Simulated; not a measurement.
{"formula": "Ti3Rh2Zn3", "space_group": "P-62m", "property": "orbital make-up of the electronic states", "method": {"name": "r²SCAN, with Löwdin's projections of the states", "program": "our DFT code", "known_error": "In our tests on 61 crystals, our DFT code and VASP agreed within 0.05 eV on a centre and 1 point on a share nine times in ten, but another choice of orbitals often changes a share by 10 to 60% of itself, and typically moves a centre by 0.1 eV, or by 0.3 for an early metal's d and 0.7 for a metal's p."}, "notes": ["Our DFT code projects the states on free atoms' orbitals, made orthogonal by Löwdin's method, and our own script averages over energy, so counts and shares are approximate.", "A shell's centre is the mean energy of the middle 80% of its filled states, over all its element's atoms, and its marks are the means around their 10% and 90% points. Its count includes its share of the bonds, so a formally empty shell has one too.", "In our tests against measurement (in arXiv:1505.05245 and arXiv:2007.11150), r²SCAN put the d states of Zn and Cd 1.6 to 3.2 eV too high.", "Energies are from the Fermi level, and states are counted down to −12 eV, or −17 for Ti 3d and Zn 3d. A shell may have gaps between its marks, so its centre is a mean and needn't be a level. Weight in a distant band can pull a mark far out, and the centre too.", "Densities of states are of both spins, and are converged to about 5%, except beside narrow peaks and in dips. Those at the Fermi level are averaged over about 0.1 eV, so beside a steep edge they take in its tail.", "The rest of the states lies in shells that aren't named, such as most elements' outer s, or in no orbital, as between the atoms. Most metals' empty p shells aren't projected on, so their neighbours' counts and shares take in part of that weight."], "values": {"filled_shells": {"Ti 3d": {"electrons_per_atom": 3.0, "centre_eV": -2.07, "lower_mark_eV": -4.7, "upper_mark_eV": -0.3}, "Rh 4d": {"electrons_per_atom": 8.4, "centre_eV": -3.48, "lower_mark_eV": -4.8, "upper_mark_eV": -2.1}, "Zn 3d": {"electrons_per_atom": 10.0, "centre_eV": -7.3, "lower_mark_eV": -7.6, "upper_mark_eV": -7.0}}, "states_at_the_fermi_level_per_eV_per_atom": 0.59, "mean_states_per_eV_per_atom_in_ranges_from_the_fermi_level": {"−1.5 to 0 eV": 0.61, "−0.3 to 0 eV": 0.62, "0 to 0.3 eV": 0.63, "0 to 1.5 eV": 0.81}, "shares_at_the_fermi_level_percent": {"Ti 3d": 66, "Rh 4d": 10, "Zn 3d": 1, "the rest": 23}, "states_at_the_fermi_level_per_eV_per_atom_of_its_element": {"Ti 3d": 1.04, "Rh 4d": 0.24, "Zn 3d": 0.012}}, "structure": {"cell": {"a": 6.911, "c": 2.98}, "sites": [["Ti", "3f", 0.4165, 0, 0], ["Rh", "2d", "1/3", "2/3", 0.5], ["Zn", "3g", 0.7766, 0, 0.5]], "relaxed_in": "r²SCAN", "starting_structure": "a calculated one from the Alexandria database"}, "ground_state": {"method": "r²SCAN", "program": "our DFT code", "energy_above_hull_meV_per_atom": 80, "magnetic_order": "none"}, "notes_on_the_results": {"notes": ["Within 1.5 eV of the Fermi level the density of states, per eV and atom and averaged over about 0.1 eV, is highest (1.71) at the upper end of that range. Within 1.5 eV of the Fermi level it is lowest (0.45) at the lower end of that range."]}, "run_times": {"this_property": ["Our DFT code, r²SCAN single point with density of states (8 atoms, 432 k-points, 2,662-point k-mesh for the density of states): 55 s on 4 vCPUs (AMD EPYC)."]}}